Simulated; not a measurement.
{"material": "amorphous Al₀.₅Ca₀.₅O₀.₇₆N₀.₃₃ on 4H-SiC", "family": "amorphous insulators on GaN and silicon carbide", "design": {"channel": "4H-SiC", "host": "Al", "guest": "Ca", "share": 0.5, "nitrogen": 0.3}, "what": "one cell of amorphous Al₀.₅Ca₀.₅O₀.₇₆N₀.₃₃", "formula": "Al29Ca29N19O44", "method": "Quenched from the melt with the learned potential PET-MAD, which also gave the vibrations, and relaxed with its cell in r²SCAN (our DFT code). The gap with vibrations is from one snapshot, so its difference from the gap at rest is noisy. A gap is at Γ. It passes over one filled level for every 20 anions, and up to as many empty ones that are spread over fewer than ten atoms. Our DFT code is version 0.2.0, and VASP is version 6.6.1, in our patched build r10. PET-MAD gives forces in two ways, as the gradient of its energy and by a quicker direct prediction, which needn't agree with it. This cell was quenched with the gradient, and the glasses in the method's own check against measurements with the direct forces. The optical permittivity is from r²SCAN in VASP.", "check_against_measurements": {"summary": "Barriers for holes were compared with 18 photoemission values from three groups, mostly of simple oxides on GaN. A change of insulator within one group's values was 0.63 eV off, against 1.03 eV for predicting no change, but among the metal oxides alone it was hardly better than predicting no change. Barriers for electrons failed the same check (1.6 eV off, no better than no change), and oxynitrides, the interface's own dipole and the other properties are unchecked.", "properties": {"barrier for holes": {"bar": "missed, with an error in a change of 0.63 eV, where 0.5 was allowed and predicting no change gives 1.03", "least_change_taken_as_resolved": "0.65 eV"}}, "failed": {"barrier for electrons": "an error in a change of 1.63 eV, against a bar of 0.50 and 1.60 for predicting no change"}}, "known_limit": "Against 12 measured cases on GaN and SiC, ten of this method's conduction edges were within about 0.8 eV, as often high as low. MgO's was about 3 eV too low, and that of an oxide of Al and Ti 1.5 eV too high. So a change in the barrier for electrons between insulators was no better than predicting none.", "caveats": ["By our own rule, a cell is partly crystallised if its cations' strongest Bragg peak is over half a perfect crystal's. Glassy ones have 0.15 to 0.4 of it, and some lie between.", "The hybrid's gaps of these glasses can miss those of real films by about 2 eV either way. Silica's is 9.9 eV against a measured 8.9 (Afanas'ev and Stesmans, 2000), and MgO's barriers on GaN are 2.3 eV for holes and 0.1 for electrons, against a measured 1.2 and 2.8 (Supardan and colleagues, 2019)."], "quench_ps": 13.8, "partly_crystallised": false, "density_g_cm3": 2.943, "optical_permittivity_zz": 3.455, "gap_ev": {"r2scan": 2.662, "hse06": 3.458, "dielectric_dependent_pbe0": 4.491, "dielectric_dependent_pbe0_with_vibrations": 4.265}, "cations": {"Al": {"anions_around": 3.966, "median_bond_angstrom": 1.817}, "Ca": {"anions_around": 5.552, "median_bond_angstrom": 2.405}}, "largest_force_left_ev_angstrom": 0.021, "structure_from_learned_potential": {"lattice_angstrom": [[11.804, 0.0, 0.0], [0.0, 11.804, 0.0], [0.0, 0.0, 11.804]], "sites_fractional": [["Ca", 0.0531, 0.729, 0.3784], ["Al", 0.338, 0.0717, 0.4367], ["Ca", 0.9652, 0.6405, 0.9188], ["Al", 0.1046, 0.7438, 0.1145], ["Ca", 0.9745, 0.9026, 0.6912], ["O", 0.7635, 0.9124, 0.2441], ["O", 0.3013, 0.6742, 0.6129], ["O", 0.7688, 0.9019, 0.9733], ["Ca", 0.8169, 0.082, 0.3611], ["Al", 0.1728, 0.7702, 0.8631], ["N", 0.9598, 0.3648, 0.8095], ["Al", 0.9276, 0.1411, 0.1494], ["O", 0.5193, 0.2833, 0.0367], ["N", 0.5455, 0.1939, 0.6903], ["Ca", 0.7898, 0.5901, 0.207], ["Al", 0.8165, 0.622, 0.6982], ["O", 0.9751, 0.2389, 0.0483], ["Al", 0.2338, 0.2397, 0.5476], ["N", 0.7253, 0.9427, 0.717], ["Ca", 0.1034, 0.6592, 0.6383], ["N", 0.5022, 0.4148, 0.2903], ["N", 0.2305, 0.0694, 0.5502], ["N", 0.7057, 0.1348, 0.9185], ["Ca", 0.1433, 0.3075, 0.1204], ["O", 0.3768, 0.9941, 0.0726], ["N", 0.0998, 0.2905, 0.4844], ["Ca", 0.2894, 0.5733, 0.0001], ["O", 0.5593, 0.358, 0.5054], ["Ca", 0.6454, 0.5378, 0.9511], ["N", 0.2081, 0.6397, 0.1682], ["O", 0.7952, 0.181, 0.6942], ["Ca", 0.4481, 0.8782, 0.9255], ["Al", 0.6658, 0.285, 0.9881], ["O", 0.7298, 0.391, 0.0861], ["O", 0.082, 0.476, 0.0388], ["O", 0.3616, 0.0424, 0.842], ["O", 0.0677, 0.5585, 0.4827], ["O", 0.9246, 0.7217, 0.6915], ["Al", 0.7716, 0.999, 0.8594], ["Ca", 0.4635, 0.0219, 0.6774], ["O", 0.5741, 0.8324, 0.0692], ["Ca", 0.6243, 0.5067, 0.5932], ["Ca", 0.2002, 0.0774, 0.7489], ["Al", 0.0148, 0.2828, 0.3513], ["Al", 0.3716, 0.5553, 0.5555], ["Ca", 0.9078, 0.1942, 0.8713], ["Al", 0.6686, 0.2172, 0.778], ["Al", 0.41, 0.9564, 0.2128], ["Ca", 0.1482, 0.4124, 0.8089], ["O", 0.312, 0.7512, 0.9106], ["O", 0.5342, 0.0328, 0.263], ["Ca", 0.8837, 0.502, 0.4475], ["O", 0.6969, 0.6992, 0.6452], ["Al", 0.3012, 0.0716, 0.9728], ["O", 0.2929, 0.2032, 0.0396], ["N", 0.3, 0.4369, 0.4848], ["Al", 0.7504, 0.0626, 0.6094], ["Al", 0.5739, 0.9972, 0.4103], ["O", 0.1369, 0.6232, 0.8271], ["O", 0.3308, 0.4021, 0.8906], ["O", 0.4908, 0.8408, 0.7129], ["O", 0.4953, 0.5871, 0.4645], ["Al", 0.3776, 0.3206, 0.0023], ["Al", 0.4474, 0.4748, 0.1635], ["O", 0.1304, 0.8439, 0.2235], ["Al", 0.2647, 0.7537, 0.2592], ["Al", 0.4294, 0.3689, 0.4259], ["N", 0.3999, 0.2134, 0.4486], ["O", 0.3289, 0.3969, 0.1232], ["O", 0.1552, 0.8644, 0.7469], ["Ca", 0.1496, 0.024, 0.1779], ["Ca", 0.9088, 0.4035, 0.0077], ["O", 0.8792, 0.0182, 0.538], ["Ca", 0.4161, 0.3379, 0.7289], ["O", 0.1561, 0.04, 0.9554], ["Al", 0.8191, 0.4254, 0.7781], ["Al", 0.5811, 0.5467, 0.3445], ["N", 0.4039, 0.8068, 0.2307], ["Ca", 0.4608, 0.7691, 0.4214], ["Ca", 0.8163, 0.818, 0.5333], ["Ca", 0.2432, 0.8566, 0.5629], ["O", 0.8724, 0.3014, 0.4018], ["Al", 0.5524, 0.2138, 0.537], ["O", 0.7749, 0.6804, 0.0433], ["Al", 0.6364, 0.8114, 0.7283], ["Al", 0.0909, 0.536, 0.1792], ["O", 0.7832, 0.1567, 0.1893], ["Al", 0.1495, 0.4391, 0.4341], ["N", 0.6144, 0.6825, 0.2698], ["Al", 0.7107, 0.7938, 0.3196], ["O", 0.308, 0.0466, 0.2886], ["O", 0.4386, 0.964, 0.4738], ["N", 0.6909, 0.3594, 0.8479], ["O", 0.2373, 0.2661, 0.6967], ["Al", 0.0298, 0.9607, 0.9597], ["O", 0.2524, 0.7533, 0.4045], ["O", 0.9845, 0.6544, 0.1641], ["Ca", 0.06, 0.0401, 0.4574], ["O", 0.8408, 0.7238, 0.3654], ["O", 0.6436, 0.8646, 0.4341], ["O", 0.72, 0.495, 0.3591], ["N", 0.0772, 0.4196, 0.2836], ["Ca", 0.426, 0.21, 0.2238], ["N", 0.6553, 0.1055, 0.4833], ["O", 0.4533, 0.5151, 0.6782], ["N", 0.0218, 0.1437, 0.2762], ["Al", 0.5129, 0.7208, 0.1562], ["O", 0.966, 0.0056, 0.0886], ["O", 0.9347, 0.0065, 0.8499], ["Al", 0.6851, 0.7812, 0.9848], ["O", 0.616, 0.7379, 0.8618], ["Ca", 0.7114, 0.3229, 0.283], ["O", 0.0511, 0.8505, 0.5192], ["Ca", 0.8837, 0.8366, 0.1266], ["Ca", 0.4135, 0.6753, 0.7652], ["Ca", 0.9258, 0.2983, 0.6002], ["Ca", 0.6703, 0.0191, 0.1114], ["N", 0.8186, 0.4805, 0.6298], ["O", 0.8103, 0.5672, 0.8406], ["N", 0.0629, 0.8069, 0.9777], ["N", 0.483, 0.5895, 0.0721]]}, "structure_after_r2scan": {"lattice_angstrom": [[11.64, 0.081, 0.108], [0.081, 11.88, 0.042], [0.108, 0.042, 11.894]], "sites_fractional": [["Ca", 0.0513, 0.7227, 0.3783], ["Al", 0.3342, 0.0718, 0.4379], ["Ca", 0.9471, 0.6661, 0.9037], ["Al", 0.1051, 0.7381, 0.1126], ["Ca", 0.9713, 0.9014, 0.6908], ["O", 0.76, 0.915, 0.2403], ["O", 0.299, 0.6759, 0.6112], ["O", 0.7713, 0.905, 0.9713], ["Ca", 0.8155, 0.0993, 0.3651], ["Al", 0.1722, 0.7671, 0.8619], ["N", 0.9581, 0.3644, 0.8134], ["Al", 0.9286, 0.1445, 0.1497], ["O", 0.5248, 0.2755, 0.0426], ["N", 0.5461, 0.1929, 0.6911], ["Ca", 0.7954, 0.5984, 0.2069], ["Al", 0.8147, 0.6198, 0.6985], ["O", 0.9752, 0.245, 0.0515], ["Al", 0.2292, 0.233, 0.5508], ["N", 0.7251, 0.945, 0.7182], ["Ca", 0.0999, 0.6545, 0.6381], ["N", 0.5056, 0.4178, 0.2935], ["N", 0.2226, 0.0666, 0.5504], ["N", 0.7135, 0.1396, 0.9165], ["Ca", 0.1447, 0.3007, 0.1263], ["O", 0.3654, 0.9884, 0.0753], ["N", 0.1, 0.293, 0.4847], ["Ca", 0.292, 0.57, 0.9994], ["O", 0.5565, 0.3565, 0.5081], ["Ca", 0.6448, 0.5373, 0.956], ["N", 0.2125, 0.6378, 0.1697], ["O", 0.7975, 0.18, 0.6909], ["Ca", 0.4447, 0.8717, 0.928], ["Al", 0.6682, 0.2854, 0.9829], ["O", 0.734, 0.3909, 0.076], ["O", 0.1011, 0.4664, 0.0401], ["O", 0.3659, 0.0372, 0.8435], ["O", 0.0641, 0.5575, 0.4825], ["O", 0.9227, 0.7199, 0.7081], ["Al", 0.7736, 0.0024, 0.858], ["Ca", 0.4712, 0.0197, 0.679], ["O", 0.5732, 0.8333, 0.0692], ["Ca", 0.6227, 0.5021, 0.5961], ["Ca", 0.2011, 0.0718, 0.7506], ["Al", 0.017, 0.2809, 0.3526], ["Al", 0.3705, 0.5573, 0.553], ["Ca", 0.9162, 0.1933, 0.8797], ["Al", 0.6698, 0.2184, 0.7764], ["Al", 0.4072, 0.9578, 0.2145], ["Ca", 0.1474, 0.4132, 0.8223], ["O", 0.3127, 0.7438, 0.9069], ["O", 0.5315, 0.0344, 0.263], ["Ca", 0.8846, 0.4918, 0.4455], ["O", 0.6981, 0.7006, 0.6441], ["Al", 0.3023, 0.0719, 0.972], ["O", 0.2963, 0.2012, 0.0393], ["N", 0.3, 0.4458, 0.4787], ["Al", 0.7497, 0.0634, 0.6092], ["Al", 0.5729, 0.9972, 0.4091], ["O", 0.1316, 0.6237, 0.8282], ["O", 0.3374, 0.3996, 0.8961], ["O", 0.4914, 0.8391, 0.7094], ["O", 0.4999, 0.5904, 0.4671], ["Al", 0.3833, 0.3176, 0.0071], ["Al", 0.4439, 0.4777, 0.1707], ["O", 0.1224, 0.839, 0.2217], ["Al", 0.2632, 0.7533, 0.2589], ["Al", 0.4283, 0.3694, 0.4271], ["N", 0.3943, 0.2142, 0.4531], ["O", 0.3343, 0.3895, 0.1303], ["O", 0.1544, 0.8635, 0.7482], ["Ca", 0.1516, 0.0181, 0.1734], ["Ca", 0.919, 0.4144, 0.0061], ["O", 0.8781, 0.0163, 0.5337], ["Ca", 0.4146, 0.337, 0.7308], ["O", 0.155, 0.0459, 0.9504], ["Al", 0.8157, 0.4241, 0.7799], ["Al", 0.5837, 0.5496, 0.3453], ["N", 0.4027, 0.8088, 0.2321], ["Ca", 0.4604, 0.7705, 0.4208], ["Ca", 0.8177, 0.8196, 0.528], ["Ca", 0.2405, 0.8544, 0.5626], ["O", 0.8702, 0.2954, 0.4015], ["Al", 0.5493, 0.2131, 0.5389], ["O", 0.7793, 0.6846, 0.0401], ["Al", 0.6385, 0.8125, 0.7284], ["Al", 0.0979, 0.5309, 0.1772], ["O", 0.7815, 0.1603, 0.1892], ["Al", 0.1496, 0.4395, 0.4331], ["N", 0.615, 0.6854, 0.2705], ["Al", 0.7096, 0.7977, 0.3173], ["O", 0.3032, 0.0481, 0.2913], ["O", 0.4357, 0.964, 0.4731], ["N", 0.6808, 0.3614, 0.842], ["O", 0.2349, 0.2621, 0.6981], ["Al", 0.0314, 0.9624, 0.9579], ["O", 0.2483, 0.7558, 0.4031], ["O", 0.9864, 0.6454, 0.1568], ["Ca", 0.0584, 0.0295, 0.4503], ["O", 0.8428, 0.7293, 0.3592], ["O", 0.6432, 0.8652, 0.4334], ["O", 0.725, 0.4962, 0.3527], ["N", 0.0766, 0.4185, 0.2848], ["Ca", 0.4239, 0.2123, 0.2271], ["N", 0.6509, 0.1026, 0.486], ["O", 0.4472, 0.5134, 0.6764], ["N", 0.025, 0.1444, 0.274], ["Al", 0.5132, 0.7225, 0.1577], ["O", 0.9652, 0.0108, 0.0853], ["O", 0.9381, 0.0067, 0.8472], ["Al", 0.6871, 0.7855, 0.9841], ["O", 0.6186, 0.7435, 0.8627], ["Ca", 0.711, 0.3301, 0.2682], ["O", 0.0432, 0.8401, 0.5224], ["Ca", 0.8881, 0.8412, 0.1292], ["Ca", 0.4145, 0.6761, 0.7582], ["Ca", 0.9301, 0.299, 0.6062], ["Ca", 0.6715, 0.0241, 0.1101], ["N", 0.8211, 0.48, 0.6309], ["O", 0.8043, 0.5639, 0.8403], ["N", 0.0655, 0.81, 0.9794], ["N", 0.4834, 0.5902, 0.0783]]}, "run_times": ["r²SCAN and HSE06 on the channel's crystal in our DFT code (8 atoms): 8 s on 16 vCPUs (Intel Xeon).", "melt and quench of the insulator on the channel with PET-MAD, 10 runs (295 atoms): 823 to 1,951 s each on 16 vCPUs (AMD EPYC, Intel Xeon).", "r²SCAN relaxation of the stack in our DFT code, 10 runs (391 atoms): 175 to 945 s each on 16 vCPUs (AMD EPYC, Intel Xeon).", "melt, quench and vibrations of the glass with PET-MAD, on its energy's gradient, 6 runs (121 atoms): 3,616 to 4,024 s each on 4 vCPUs (AMD EPYC).", "r²SCAN relaxation of the glass in our DFT code, 6 runs (121 atoms): 118 to 326 s each on 16 vCPUs (AMD EPYC, Intel Xeon).", "levels of the glass in our DFT code, once with HSE06 and twice with dielectric-dependent PBE0, 6 runs (121 atoms): 220 to 480 s each on 16 vCPUs (AMD EPYC, Intel Xeon)."]}